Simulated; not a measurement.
{"subject": "Diffusion of one Bi adatom on Al(111)", "series": ["Adatoms on Al(111), in which the adatom changes", "Bi adatoms on metals' close-packed faces, in which the substrate's metal changes"], "substrate": "The cell has Al₆₄ and one adatom, in 11.28 × 11.28 Å at 60°, and is 22.4 Å high. It was cut from the fcc crystal (a = 3.990 Å in r²SCAN+rVV10), with close-packed rows along x, and its lowest 32 atoms are held. The clean slab was relaxed in each semilocal method, also from one random shake, which found nothing lower by over 0.02 eV. No other reconstruction was tried, whatever the real face does.", "method": {"r²SCAN+rVV10": "Plane-wave PAW in the DFT code, with a cutoff of 450 eV (the middle of a smooth one), 3 × 3 k-points centred on Γ, Gaussian smearing of 0.15 eV extrapolated to zero, and a dipole correction. Sites and saddles were run without spin, unless a test of each found a lower magnetic state. Each site and saddle is converged to 0.03 eV/Å on DFT's own forces, and each saddle's DFT curvature along its path is negative or nearly zero, unless a doubt says otherwise. Forces had an SCF tolerance of 1e-6 eV an atom, which is looser than the default. Each energy had the default, and the program's search for lower electronic states.", "PBEsol": "Converged in the same way at its own lattice constant (+0.6%), with a cutoff of 420 eV. Its points began at r²SCAN+rVV10's, and it had no search of its own for other sites or paths.", "RPBE": "Converged in the same way at its own lattice constant (+1.9%), with a cutoff of 420 eV. Its points began at r²SCAN+rVV10's, and it had no search of its own for other sites or paths.", "search": "The learned potential PET-MAD-S v1.6.0, corrected to this case's 11 r²SCAN+rVV10 points, proposed the structures. From 6 unlike places it found 2 sites and traced 2 paths between sites, and 4 exchanges with one surface atom, of which DFT followed the lowest if it came within about 0.6 eV of the hops. Every energy here is DFT's, but which sites a saddle joins, and the stability of each point in other directions, rest on that corrected potential. An exchange that DFT didn't follow can still end far below the adatom's lowest site.", "left_out": "The energies have no zero-point or thermal part, and no spin–orbit coupling. The cell is neutral, and the surface has no defects but those named."}, "known_errors": ["Against 87 measured barriers on flat faces, mostly of metals, r²SCAN+rVV10's median error is 26% (0.08 eV), more often too high than too low, which misses our mark of 20%. Between cases that share an adatom or a substrate and differ by over 0.1 eV, it has the right order in 169 of 186 pairs, with a mean error of 47% of the mean difference. The measurements have errors too, and those of different laboratories sometimes differ severalfold. On the 67 that all three have, the median errors are 25% in r²SCAN+rVV10, 26% in PBEsol and 19% in RPBE.", "Against 26 measured adsorption energies of metal atoms, nearly all on metals, r²SCAN+rVV10's median error is 26% (0.53 eV; always guessing the measured median gives 15%), and it binds too strongly in 21. That misses our mark of 10%.", "A harder search from other starts, begun on another potential, was made for 24 random cases of this sort. It changed none of 31 barriers by over 0.03 eV, and 2 more had a value in only one of the searches. Rearranged structures are only met by chance, and it met one over 0.1 eV below the usual search's lowest in 1 of those cases. In one its lowest site was 1.6 eV (20%) higher.", "In 15 random cases on flat metals, two more layers with a finer k-mesh and more vacuum changed barriers by a mean of 0.01 eV (2% of their mean size) and at most 0.03 eV, and adsorption energies by a mean of 0.04 eV (1% or less of their mean size) and at most 0.14 eV. In 1 case the larger cell gave no barrier. In one more the two cells' lowest sites were unlike structures, 2.8 eV apart.", "In 11 random cases on flat metals, a wider cell changed barriers by a mean of 0.01 eV (3% of their mean size) and at most 0.07 eV, and adsorption energies by a mean of 0.04 eV (1% of their mean size) and at most 0.11 eV. In one more the two cells' lowest sites were unlike structures, 1.1 eV apart."], "meanings": "An adsorption energy is from the clean slab and the free atom, and is negative where the atom binds. A barrier for hopping is the highest saddle on the lowest route that was found from the adatom's lowest site to a copy of it, less that site's energy. A structure counts as rearranged, and not as a site, if an atom of the slab has left its place, or if the adatom lies over 2 Å below where it would touch the slab from above (by covalent radii).", "energies_eV": {"barrier for hopping, in the easiest direction": {"r²SCAN+rVV10": 0.175, "PBEsol": 0.163, "RPBE": 0.18}, "adsorption energy": {"r²SCAN+rVV10": -2.852, "PBEsol": -3.237, "RPBE": -2.521}}, "agreement_between_methods": ["The barrier for hopping spans 0.017 eV among these 3 methods, or 10% of their mean size.", "The adsorption energy spans 0.716 eV among these 3 methods, or 25% of their mean size.", "They agree on the sign of each energy that more than one of them gives."], "rates_per_second": {"about": "At 25, 100, 250 and 400 °C, for crossing one copy of that saddle from the site that its barrier counts from, by transition-state theory with no tunnelling or recrossing. Every method takes r²SCAN+rVV10's prefactors, which treat the adatom alone, on a held slab, as a quantum harmonic oscillator. The prefactors haven't been checked against measurements, and an error of 0.1 eV in a barrier changes a rate 49-fold at 25 °C and 5.6-fold at 400 °C.", "hopping, in the easiest direction": {"prefactor": "1.4e12, 1.4e12, 1.4e12, 1.4e12 (from vibrations of 1.6, 1.7 and 3.2 THz at the site, and 2.0 and 3.1 THz across the saddle)", "note": "The barrier is under 3 kT from 400 °C in PBEsol. The motion is then no longer by separate hops, and the rate is only a scale.", "r²SCAN+rVV10": "1.6e9, 6.1e9, 2.9e10, 6.9e10", "PBEsol": "2.5e9, 8.9e9, 3.8e10, 8.5e10", "RPBE": "1.3e9, 5.2e9, 2.6e10, 6.3e10", "fastest_over_slowest": "1.9, 1.7, 1.5, 1.3"}}, "routes_in_r²SCAN+rVV10": {"barrier for hopping, in the easiest direction": "Routes of this height span the whole plane. On the corrected potential one of them has 2 moves, of 1.6 and 1.6 Å, and advances by (-1.4, 2.4) Å."}, "sites_and_saddles_in_r²SCAN+rVV10": {"lowest site": {"place": "an fcc hollow (above no atom of the second layer)", "nearest_neighbours_A": "3 Al at 2.78", "height_over_the_clean_slab's_outermost_atom_A": 2.24, "most_displaced_atom_of_the_slab": "Al, by 0.13 Å", "adatom's_Hirshfeld_moment_muB": 0.0, "change_in_the_work_function_eV": 0.05, "atoms_around_the_adatom_A": "Bi 0.00 0.00 0.00; Al 1.50 -0.87 -2.17; Al 0.00 1.73 -2.17; Al -1.50 -0.87 -2.17; Al 2.85 1.64 -2.28; Al 0.00 -3.29 -2.28; Al -2.85 1.64 -2.28"}, "saddle of the hop": {"energy_over_the_lowest_site_eV": 0.175, "place": "a bridge", "nearest_neighbours_A": "2 Al at 2.73, 1 Al at 3.04", "height_over_the_clean_slab's_outermost_atom_A": 2.19, "most_displaced_atom_of_the_slab": "Al, by 0.18 Å", "adatom's_Hirshfeld_moment_muB": 0.0, "change_in_the_work_function_eV": 0.01, "adatom's_rough_share_of_the_motion_along_the_path": 0.85, "atoms_around_the_adatom_A": "Bi 0.00 0.00 0.00; Al -1.58 0.18 -2.22; Al 1.58 0.18 -2.22; Al 0.00 -2.23 -2.07; Al 0.00 2.60 -2.11; Al 2.86 -2.30 -2.24; Al -2.86 -2.30 -2.24"}, "other site 1": {"energy_over_the_lowest_site_eV": 0.118, "place": "an hcp hollow (above an atom of the second layer)", "nearest_neighbours_A": "3 Al at 2.78", "height_over_the_clean_slab's_outermost_atom_A": 2.22, "most_displaced_atom_of_the_slab": "Al, by 0.11 Å", "adatom's_Hirshfeld_moment_muB": 0.0, "change_in_the_work_function_eV": 0.02, "atoms_around_the_adatom_A": "Bi 0.00 0.00 0.00; Al 0.00 -1.73 -2.18; Al -1.50 0.87 -2.18; Al 1.50 0.87 -2.18; Al -2.86 -1.65 -2.26; Al 2.87 -1.65 -2.26; Al 0.00 3.31 -2.26"}}, "clean_surface": {"work_function_eV": {"r²SCAN+rVV10": 4.14, "PBEsol": 4.09, "RPBE": 3.94}}, "free_atom": {"moment_muB": {"r²SCAN+rVV10": 3.0, "PBEsol": 3.0, "RPBE": 3.0}}, "run_times": ["r²SCAN+rVV10 relaxation of a bulk metal in the DFT code (1 atoms): 7 s on 8 vCPUs (AMD EPYC).", "r²SCAN+rVV10 relaxation of a clean slab (64 atoms): 74 s on 16 vCPUs (AMD EPYC).", "search for sites and paths on the learned potential PET-MAD-S v1.6.0 (65 atoms): 169 s on 8 vCPUs (AMD EPYC).", "r²SCAN+rVV10 single points that steer the search in the DFT code, 2 runs (65 atoms): 37 to 70 s each on 16 vCPUs (AMD EPYC, Intel Xeon).", "search for sites and paths on the learned potential PET-MAD-S v1.6.0, corrected to the DFT points so far, 3 runs (65 atoms): 102 to 365 s each on 8 vCPUs (AMD EPYC).", "r²SCAN+rVV10 points that settle a minimum, and its search for lower states, in the DFT code, 2 runs (65 atoms): 136 to 381 s each on 16 vCPUs (Intel Xeon).", "r²SCAN+rVV10 points that settle a saddle, and its search for lower states, in the DFT code (65 atoms): 287 s on 16 vCPUs (Intel Xeon).", "r²SCAN+rVV10 single point of a clean slab, with the search for lower states, in the DFT code (64 atoms): 85 s on 16 vCPUs (AMD EPYC).", "r²SCAN+rVV10 states of a free atom in the DFT code (1 atoms): 44 s on 8 vCPUs (AMD EPYC).", "r²SCAN+rVV10 single points for the adatom's vibrations in the DFT code, 2 runs (65 atoms): 86 to 164 s each on 16 vCPUs (AMD EPYC, Intel Xeon).", "PBEsol relaxation of a bulk metal in the DFT code (1 atoms): 5 s on 8 vCPUs (AMD EPYC).", "PBEsol relaxation of a clean slab, 2 runs (64 atoms): 7 to 40 s each on 16 vCPUs (AMD EPYC).", "PBEsol single point of a clean slab, with the search for lower states, in the DFT code (64 atoms): 60 s on 16 vCPUs (AMD EPYC).", "PBEsol states of a free atom in the DFT code (1 atoms): 13 s on 8 vCPUs (AMD EPYC).", "PBEsol points that settle a minimum, and its search for lower states, in the DFT code, 2 runs (65 atoms): 176 to 214 s each on 16 vCPUs (Intel Xeon).", "PBEsol points that settle a saddle, and its search for lower states, in the DFT code (65 atoms): 77 s on 16 vCPUs (AMD EPYC).", "RPBE relaxation of a bulk metal in the DFT code (1 atoms): 6 s on 8 vCPUs (AMD EPYC).", "RPBE relaxation of a clean slab, 2 runs (64 atoms): 7 to 44 s each on 16 vCPUs (AMD EPYC).", "RPBE single point of a clean slab, with the search for lower states, in the DFT code (64 atoms): 57 s on 16 vCPUs (AMD EPYC).", "RPBE states of a free atom in the DFT code (1 atoms): 14 s on 8 vCPUs (AMD EPYC).", "RPBE points that settle a minimum, and its search for lower states, in the DFT code, 2 runs (65 atoms): 78 to 122 s each on 16 vCPUs (AMD EPYC, Intel Xeon).", "RPBE points that settle a saddle, and its search for lower states, in the DFT code (65 atoms): 67 s on 16 vCPUs (AMD EPYC)."]}